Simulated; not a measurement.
{"formula": "SrPt12B6", "space_group": "R-3m", "property": "Bader charges", "method": {"name": "r²SCAN, with Bader's analysis of the density", "program": "our DFT code", "known_error": "In our tests on over 100 crystals, our DFT code's and VASP's mean charges of an element differed by 0.01 e in the median, and by about 0.3 e at most, in perchlorates, where our DFT code's match a calculation with all the electrons."}, "notes": ["A Bader charge is not an oxidation state: in a salt it's usually smaller, and in an alloy it also counts how the atoms share the space.", "Our own script averages the atoms' charges, and gives any maximum of the density on a bond between two like atoms of a non-metal or metalloid to those atoms.", "Electrons between the atoms, as in an electride, count as an atom's unless the density has a maximum there.", "The values leave out spin–orbit coupling."], "structure": {"cell": {"a": 11.025, "c": 8.018}, "sites": [["Sr", "3a", 0, 0, 0], ["Pt", "18g", 0.3768, 0, 0.5], ["Pt", "18h", 0.0965, 0.9035, 0.3757], ["B", "18h", 0.1181, 0.8819, 0.6693]], "relaxed_in": "r²SCAN", "starting_structure": "a calculated one from the Alexandria database"}, "values": {"mean_charges_e": {"Sr": 1.59, "Pt": -0.35, "B": 0.44}, "mean_basin_volumes_Å3": {"Sr": 19.7, "Pt": 18.4, "B": 6.8}}, "ground_state": {"method": "r²SCAN", "program": "our DFT code", "energy_above_hull_meV_per_atom": 83, "magnetic_order": "none"}, "run_times": {"this_property": ["Our DFT code, r²SCAN single point with Bader charges (19 atoms, 7×7×7 k-mesh): 37 s on 16 vCPUs (Intel Xeon)."]}}